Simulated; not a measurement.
{"formula": "Li3AmO4", "space_group": "I4/mmm", "property": "electric field gradients and quadrupole couplings", "method": {"name": "r²SCAN", "program": "dft", "known_error": "In our tests on 74 crystals, none a known magnet or with a U, 83 quadrupole couplings lay typically 10% from the measured ones, but small ones can be far off, and in four salts with nearly degenerate d orbitals Fe's Mössbauer splittings were mostly 1.6 to 3 times too large."}, "notes": ["The gradients are for atoms at rest. Vzz is the tensor's principal value of largest size. A coupling is the size of eQVzz/h, for the isotope's tabulated quadrupole moment Q (Stone, IAEA, INDC(NDS)-0833, 2021). A site's number counts its element's sites in the structure's order.", "Spin–orbit coupling is left out, which can move the gradients at and beside Am. In our tests it moved some heavy elements' by next to nothing, and Bi's in Bi₂Se₃ by over half.", "The gradients are those of the magnetic state, whose order, uneven filling of the orbitals or slight distortion can give a site a gradient or an asymmetry that the structure's symmetry forbids. Where it makes a site's atoms differ, the largest is given. An NQR line leaves out the hyperfine field of that order, which would split it.", "The remaining notes are on the crystal's structure and ground state.", "Nearly all the compounds of Am from which the hull is built are copies of like elements' compounds, so a missing competing phase is likelier than usual.", "A partly filled 5f shell has several states in r²SCAN, and a calculation can end in one that is up to 0.1 eV per atom above the lowest, with another gap and another ranking of the magnetic orders. In our tests against measurement, r²SCAN bound trivalent americium too weakly, by about 0.8 eV for each Am atom, and tetravalent by 0.4. So it can make americium divalent where it really isn't.", "r²SCAN puts the filled 5f levels of americium too high and the empty ones too low, so the real gap may be much wider than r²SCAN's, as it was by 1.5 to 2 eV in our tests of three dioxides.", "With spin–orbit coupling a gap in r²SCAN is usually too narrow, so it needn't be nearer the real one than the gap without.", "r²SCAN can choose the wrong magnetic order, or give one to a crystal that really has none."], "caution": "The crystal's structure or ground state is in some doubt; see the notes after the results.", "values": {"sites": {"Li1": {"Vzz_1e21_V_per_m2": 0.0}, "Li2": {"Vzz_1e21_V_per_m2": -0.068, "asymmetry": 0.0, "Vzz_axis": "along c (towards a neighbouring O)", "isotope": "7Li", "quadrupole_coupling_size_MHz": 0.066, "highest_NQR_line_MHz": 0.033}, "Am": {"Vzz_1e21_V_per_m2": null}, "O1": {"Vzz_1e21_V_per_m2": 4.3, "asymmetry": 0.62, "isotope": "17O", "quadrupole_coupling_size_MHz": 2.66, "highest_NQR_line_MHz": 0.751}, "O2": {"Vzz_1e21_V_per_m2": 4.54, "asymmetry": 0.0, "isotope": "17O", "quadrupole_coupling_size_MHz": 2.81, "highest_NQR_line_MHz": 0.842}}}, "structure": {"cell": {"a": 4.406, "c": 8.352}, "sites": [["Li", "2a", 0, 0, 0], ["Li", "4d", 0, 0.5, 0.25], ["Am", "2b", 0, 0, 0.5], ["O", "4c", 0, 0.5, 0], ["O", "4e", 0, 0, 0.2635]], "relaxed_in": "r²SCAN", "starting_structure": "a guess, made by putting other elements into another crystal's structure, with its cell estimated from like compounds, by learned potentials and a fit to DFT's volumes"}, "ground_state": {"method": "r²SCAN", "program": "dft", "energy_above_hull_meV_per_atom": 0, "magnetic_order": "antiferromagnetic"}, "notes_on_the_results": {"notes": ["In 10²¹ V/m², Vzz comes out as +29.7 (asymmetry 0.00) at Am. That isn't given as a value, since the f shell may be partly filled, and this calculation can't be relied on for which of its orbitals are filled.", "At Li1, Vzz is under 0.005 in size, and is counted as zero.", "The remaining notes are on the crystal's structure and ground state.", "The ground state's moments on americium are the spins alone, without the orbital moments that spin–orbit coupling brings. The real moments on americium, and their order, may be quite different, or they may vanish."]}, "run_times": {"this_property": ["r²SCAN single point with electric field gradients (16 atoms, 216 k-points, spin-polarised): 15 s on 16 vCPUs (Intel Xeon)."]}}